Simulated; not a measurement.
{"formula": "BiGaO3", "space_group": "Pcca", "property": "infrared spectrum", "method": {"name": "r²SCAN, from the harmonic vibrations at Γ and the Born charges", "program": "dft", "known_error": "In our tests of r²SCAN on 200 measured infrared and Raman lines of 41 crystals, half of the frequencies were within 1.6% and nine in ten within 7%, soft ones worst, but no intensity was compared with a measurement."}, "notes": ["By symmetry, the optical modes are 6Ag + 7B1g + 8B2g + 9B3g, seen in Raman spectra alone; 6B1u + 7B2u + 8B3u, seen in infrared spectra alone; and 6Au, seen in neither.", "The lines are at their harmonic, transverse frequencies. Stability away from Γ wasn't calculated. Only some are described one by one, mostly the strongest. Intensities are areas, averaged over directions and for a mole of the formula as it's written. A relative one has the largest as 100, and is null where symmetry forbids the line. Brackets give the direction of the field that is absorbed. Only the main shares of the kinetic energy are given. A line with no motion named may still stretch bonds.", "The values leave out spin–orbit coupling.", "The remaining notes are on the crystal's structure and ground state.", "The measured crystal that matches it was made under high pressure, and may be only metastable at normal pressure.", "With spin–orbit coupling a gap in r²SCAN is usually too narrow, so it needn't be nearer the real one than the gap without."], "caution": "Some of these results are doubtful; see the notes after them.", "structure": {"cell": {"a": 5.432, "b": 5.141, "c": 9.967}, "sites": [["Bi", "4d", 0.25, 0, 0.1106], ["Ga", "4e", 0.25, 0.5, 0.3574], ["O", "4c", 0, 0.3625, 0.25], ["O", "8f", 0.0972, 0.2311, 0.9479]], "relaxed_in": "r²SCAN", "starting_structure": "a measured one from the Crystallography Open Database"}, "values": {"infrared_active_lines": 21, "strongest_line_cm-1": 342, "its_intensity_km_per_mol": 1044, "total_intensity_km_per_mol": 4284, "highest_polar_longitudinal_frequency_cm-1": 727, "lines": [{"frequency_cm-1": 20, "symmetry": "B3u (∥ a)", "relative_intensity": 2, "raman_active": false, "kinetic_energy": "Bi 61%, O 28%"}, {"frequency_cm-1": 182, "symmetry": "B2u (∥ b)", "relative_intensity": 24, "raman_active": false, "kinetic_energy": "O 60%, Bi 21%, Ga 19%"}, {"frequency_cm-1": 240, "symmetry": "B1u (∥ c)", "relative_intensity": 46, "raman_active": false, "kinetic_energy": "O 86%"}, {"frequency_cm-1": 342, "symmetry": "B3u (∥ a)", "relative_intensity": 100, "raman_active": false, "kinetic_energy": "O 81%, Ga 18%"}, {"frequency_cm-1": 395, "symmetry": "B2u (∥ b)", "relative_intensity": 54, "raman_active": false, "kinetic_energy": "O 67%, Ga 32%"}, {"frequency_cm-1": 518, "symmetry": "B1u (∥ c)", "relative_intensity": 14, "raman_active": false, "kinetic_energy": "O 98%"}, {"frequency_cm-1": 596, "symmetry": "B1u (∥ c)", "relative_intensity": 44, "raman_active": false, "kinetic_energy": "O 93%", "motion": "stretches Ga–O"}, {"frequency_cm-1": 603, "symmetry": "B2u (∥ b)", "relative_intensity": 52, "raman_active": false, "kinetic_energy": "O 89%", "motion": "stretches Ga–O"}, {"frequency_cm-1": 649, "symmetry": "B3u (∥ a)", "relative_intensity": 26, "raman_active": false, "kinetic_energy": "O 91%", "motion": "stretches Ga–O"}, {"frequency_cm-1": 738, "symmetry": "B1g", "relative_intensity": null, "raman_active": true, "kinetic_energy": "O 98%", "motion": "stretches Ga–O"}], "all_absorbing_lines_cm-1": [20, 53, 79, 90, 129, 153, 182, 184, 238, 238, 240, 301, 337, 342, 395, 518, 591, 596, 603, 649, 724], "their_relative_intensities": [2, 0, 13, 0, 6, 3, 24, 1, 7, 6, 46, 5, 3, 100, 54, 14, 2, 44, 52, 26, 1]}, "ground_state": {"method": "r²SCAN", "program": "dft", "energy_above_hull_meV_per_atom": 16, "magnetic_order": "none"}, "notes_on_the_results": {"notes": ["The Born charges, as means over directions and each element's atoms, are 4.20 for Bi, 3.17 for Ga and −2.46 for O.", "The polar mode at 20 cm⁻¹ is so soft that a small error in the forces would move it far.", "The remaining notes are on the crystal's structure and ground state.", "Only estimates put some other structures of this formula higher, so one may still be lower. They rest partly on a stored DFT result in the DFT code's r²SCAN+rVV10, shifted by a fit to the scale of the DFT code's r²SCAN, and partly on a structure that a learned potential relaxed, and DFT didn't.", "Without spin–orbit coupling, a wide gap in r²SCAN of an oxide of Bi is typically within about 10% of the measured edge of absorption."]}, "run_times": {"this_property": ["r²SCAN DFPT Γ-point phonons, permittivity and Born charges with their ground state (20 atoms, 72 k-points, 192-point k-mesh for the field's response in a reduced basis): 9.6 min on 16 vCPUs (AMD EPYC)."]}}